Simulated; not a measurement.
{"material": "Zn0.67Mg0.33O with Se on 4.17% of the anion sites, stress-free", "wanted": "its permittivity, stiffness and piezoelectric constants", "series": ["Zn0.67Mg0.33O with n Se on anion sites, in a cell of 48 formula units, stress-free: the number n changes"], "method": "Plane-wave PAW DFT in our DFT code, at 0 K, in a neutral periodic cell of 48 formula units, Zn32Mg16O46Se2, with a smooth cutoff centred at 570 eV (510 in HSE06). Structures were searched with the learned potential PET-MAD, and relaxed on the forces of r²SCAN+rVV10. The cations are in one fixed quasi-random arrangement. Vacancies and guest anions are on the lowest sites that a search of the stress-free phase found. The cell's a and c are relaxed, and it keeps its hexagonal shape. Values in r²SCAN, PBEsol, LDA and HSE06 are each relaxed again in that functional, on its own lattice. Gaps are between the last filled and the first empty level on four k-points that include Γ, after a search for lower electronic states. Optical permittivities and Born charges are by perturbation theory, on k-points that our DFT code refines. The ions' harmonic response, the stiffness and the Berry phases are by finite differences on a shifted 2×2×2 k-mesh, and in HSE06 on those four points.", "definitions": "Permittivities are relative and at fixed strain, stiffnesses are at fixed field, and piezoelectric constants are the proper ones. All are those of one domain, with no part from moving walls, hopping defects or a change of phase. Axis 3 is c, from a cation to the anion that it bonds along c, and the tensors are averaged about it. d33f = e33/C33 and e31f = e31 − e33·C13/C33 are a clamped film's, kt² = e33²/(e33² + ε₀·ε33·C33), and the sound speed is the longitudinal one at open circuit. The effective polar frequency is that at which one vibration with all the Born charges' strength would give the ions' part of the permittivity. The shifts are means along axis 3, for a field or a strain along it, and linearity is tested only there. Coordinations are Hoppe's effective ones.", "known_errors": ["Mean errors of r²SCAN+rVV10 against measurements at room temperature, with marks that were set beforehand: undoped wurtzites' stiffness, 5% on 15 values (mark 10%); undoped wurtzites' piezoelectric constants, 17% on 6 values (mark 20%); undoped wurtzites' static permittivity, 8% on 5 values (mark 15%); d33 in wurtzite alloys other than AlScN, 57% on 4 values (mark 30%), which misses; their gain in d33, 37% on 6 changes with doping (mark 50%); wurtzites' optical permittivity, 12% on 11 values (mark 10%) and 37% on 5 changes with doping (mark 50%), which misses.", "For ZnO and its alloys alone, the sizes were off by these amounts: static permittivity +12 to +18% (2 values); constants e +9 to +43% (3 values); constants d +71 to +122% (2 values); stiffness −19 to +14% (5 values); optical permittivity +13 to +20% (7 values).", "Most alloys' measured values are films' or resonators', and laboratories differ by up to about half, so that error may not all be the method's. Strained films, GaN's piezoelectric constants and hosts other than AlN, GaN and ZnO weren't checked against measurements.", "Against denser k-meshes, in three alloys, the semilocal permittivities, stiffnesses and e33 moved by 0.2% at most, and the shears' e by under 2%.", "In 8 polar cells VASP, along our DFT code's patterns of shifts, differed on average by 12.6% in the ions' part of ε33, 1.2% in e33 and 0.3% in C33.", "In 12 nitride alloys, the standard deviation between two or three quasi-random arrangements was 0 to 8% in e33, 1 to 12% in d33f and 0 to 5% in ε33."], "phases": {"wurtzite": {"static_permittivity_33": {"r²SCAN+rVV10": 8.77, "r²SCAN": 8.85, "PBEsol": 9.61, "LDA": 9.09, "HSE06": 8.56}, "static_permittivity_11": {"r²SCAN+rVV10": 7.59, "r²SCAN": 7.67, "PBEsol": 8.37, "LDA": 7.95, "HSE06": 7.37}, "optical_permittivity_33": {"r²SCAN+rVV10": 3.92, "r²SCAN": 3.89, "PBEsol": 4.43, "LDA": 4.33, "HSE06": 3.57}, "optical_permittivity_11": {"r²SCAN+rVV10": 3.83, "r²SCAN": 3.8, "PBEsol": 4.32, "LDA": 4.23, "HSE06": 3.5}, "e33_C_per_m2": {"r²SCAN+rVV10": 1.5, "r²SCAN": 1.42, "PBEsol": 1.42, "LDA": 1.5, "HSE06": 1.34}, "e31_C_per_m2": {"r²SCAN+rVV10": -0.63, "r²SCAN": -0.6, "PBEsol": -0.61, "LDA": -0.64, "HSE06": -0.56}, "e15_C_per_m2": {"r²SCAN+rVV10": -0.47, "r²SCAN": -0.44, "PBEsol": -0.45, "LDA": -0.48, "HSE06": -0.41}, "d33_pm_per_V": {"r²SCAN+rVV10": 16.2, "r²SCAN": 14.8, "PBEsol": 15.7, "LDA": 15.8, "HSE06": 13.0}, "d31_pm_per_V": {"r²SCAN+rVV10": -7.3, "r²SCAN": -6.7, "PBEsol": -7.2, "LDA": -7.2, "HSE06": -5.8}, "d15_pm_per_V": {"r²SCAN+rVV10": -11.1, "r²SCAN": -10.3, "PBEsol": -11.3, "LDA": -11.6, "HSE06": -9.0}, "d33f_pm_per_V": {"r²SCAN+rVV10": 8.05, "r²SCAN": 7.64, "PBEsol": 7.96, "LDA": 7.75, "HSE06": 7.14}, "e31f_C_per_m2": {"r²SCAN+rVV10": -1.46, "r²SCAN": -1.36, "PBEsol": -1.38, "LDA": -1.48, "HSE06": -1.23}, "thickness_coupling_kt2_percent": {"r²SCAN+rVV10": 13.4, "r²SCAN": 12.2, "PBEsol": 11.8, "LDA": 12.6, "HSE06": 11.2}, "C33_GPa": {"r²SCAN+rVV10": 186, "r²SCAN": 186, "PBEsol": 179, "LDA": 194, "HSE06": 188}, "C11_GPa": {"r²SCAN+rVV10": 199, "r²SCAN": 198, "PBEsol": 189, "LDA": 204, "HSE06": 199}, "C12_GPa": {"r²SCAN+rVV10": 117, "r²SCAN": 113, "PBEsol": 109, "LDA": 121, "HSE06": 108}, "C13_GPa": {"r²SCAN+rVV10": 104, "r²SCAN": 100, "PBEsol": 97, "LDA": 108, "HSE06": 95}, "C44_GPa": {"r²SCAN+rVV10": 42, "r²SCAN": 43, "PBEsol": 40, "LDA": 41, "HSE06": 46}, "sound_speed_along_c_km_per_s": {"r²SCAN+rVV10": 6.65, "r²SCAN": 6.64, "PBEsol": 6.49, "LDA": 6.67, "HSE06": 6.65}, "gap_eV": {"r²SCAN+rVV10": 1.8, "r²SCAN": 1.83, "PBEsol": 1.25, "LDA": 1.34, "HSE06": 2.77}, "lattice_constants_A": {"r²SCAN+rVV10": [3.269, 5.203], "r²SCAN": [3.278, 5.22], "PBEsol": [3.275, 5.223], "LDA": [3.234, 5.161], "HSE06": [3.286, 5.231]}, "what_explains_them_in_r²SCAN+rVV10": {"c_over_a": 1.592, "mean_u": 0.3834, "least_and_most_buckling_of_a_column_A": [0.41, 0.64], "volume_per_cation_site_A3": 24.07, "density_g_per_cm3": 4.85, "by_element": {"Zn": {"coordination": 3.8, "bond_A": 1.981, "bader_charge_e": 1.25, "born_charge_11_33_e": [2.01, 2.07], "shift_against_O_pm_per_MV_per_cm": 0.32, "shift_against_O_pm_per_percent_of_strain": 1.29}, "Mg": {"coordination": 4.0, "bond_A": 1.97, "bader_charge_e": 1.74, "born_charge_11_33_e": [1.92, 2.03], "shift_against_O_pm_per_MV_per_cm": 0.3, "shift_against_O_pm_per_percent_of_strain": 1.62}, "O": {"coordination": 4.0, "bond_A": 1.974, "bader_charge_e": -1.43, "born_charge_11_33_e": [-2.01, -2.08]}, "Se": {"coordination": 4.0, "bond_A": 2.347, "bader_charge_e": -0.91, "born_charge_11_33_e": [-1.31, -1.46], "shift_against_O_pm_per_MV_per_cm": 0.17, "shift_against_O_pm_per_percent_of_strain": -0.27}}, "vacancies'_and_guest_anions'_sites": [{"what": "Se", "bonded_sites": ["Zn", "Zn", "Zn", "Zn"]}, {"what": "Se", "bonded_sites": ["Zn", "Zn", "Zn", "Zn"]}], "effective_polar_frequency_11_33_per_cm": [429, 392], "ions'_part_of_the_permittivity_33": {"linear": 4.85, "between fields of ±1 MV/cm": 4.85}, "with_the_ions_clamped": {"e33_C_per_m2": -0.47, "C33_GPa": 283}, "ions'_part_of_e33_C_per_m2": {"linear": 1.96, "between strains of ±0.5%": 1.97}}}}, "changes": {"from": "ZnO with Mg on 33.3% of the cation sites, stress-free", "the wurtzite phase's static permittivity along c": {"r²SCAN+rVV10": 0.55, "r²SCAN": 0.53, "PBEsol": 0.59, "LDA": 0.6, "HSE06": 0.5, "methods_agree_on_the_sign": "yes"}, "the wurtzite phase's e33, in C/m²": {"r²SCAN+rVV10": 0.05, "r²SCAN": 0.03, "PBEsol": 0.04, "LDA": 0.05, "HSE06": 0.03, "methods_agree_on_the_sign": "yes"}, "the wurtzite phase's d33 with its plane clamped, in pm/V": {"r²SCAN+rVV10": 0.7, "r²SCAN": 0.6, "PBEsol": 0.7, "LDA": 0.73, "HSE06": 0.49, "methods_agree_on_the_sign": "yes"}, "the wurtzite phase's thickness coupling kt², in %": {"r²SCAN+rVV10": 0.6, "r²SCAN": 0.5, "PBEsol": 0.6, "LDA": 0.7, "HSE06": 0.3, "methods_agree_on_the_sign": "yes"}, "the wurtzite phase's C33, in GPa": {"r²SCAN+rVV10": -11, "r²SCAN": -11, "PBEsol": -11, "LDA": -12, "HSE06": -10, "methods_agree_on_the_sign": "yes"}}, "r²SCAN+rVV10_structure_of_the_wurtzite_phase": {"cell_A": [[9.806, 0.0, 0.0], [0.0, 11.323, 0.0], [0.0, 0.0, 10.406]], "fractional_positions": {"Zn": "0.0024 0.0020 0.9885; 0.1705 0.2435 0.0032; 0.0012 0.1637 0.2518; 0.0265 0.0168 0.5124; 0.1722 0.2587 0.5014; 0.0007 0.1760 0.7499; 0.1944 0.4040 0.7666; 0.9968 0.6690 0.2391; 0.1645 0.9193 0.2517; 0.0015 0.4907 0.4595; 0.0061 0.6930 0.7635; 0.1726 0.9212 0.7535; 0.3346 0.1663 0.2547; 0.5002 0.4171 0.2539; 0.4956 0.2547 0.5028; 0.3399 0.5048 0.0047; 0.4983 0.7497 0.0037; 0.5033 0.9174 0.2507; 0.5022 0.7483 0.4999; 0.4951 0.9089 0.7542; 0.8315 0.2433 0.0047; 0.6643 0.1629 0.2522; 0.6407 0.0124 0.5140; 0.8316 0.2496 0.4983; 0.6606 0.1681 0.7536; 0.8059 0.4018 0.7676; 0.6590 0.5015 0.0048; 0.8332 0.9174 0.2143; 0.6686 0.4915 0.5004; 0.8363 0.7181 0.5153; 0.6630 0.6629 0.7511; 0.8329 0.9241 0.7443", "Mg": "0.1708 0.4150 0.2360; 0.0004 0.4997 0.9938; 0.1689 0.7530 0.0053; 0.1621 0.7522 0.4966; 0.3333 0.0002 0.0050; 0.4983 0.2522 0.0040; 0.3344 0.0002 0.4997; 0.3377 0.1612 0.7523; 0.4982 0.4166 0.7510; 0.3349 0.6699 0.2545; 0.3313 0.5024 0.5002; 0.3311 0.6664 0.7496; 0.6635 0.0012 0.9886; 0.8297 0.4131 0.2364; 0.8304 0.7499 0.9889; 0.6687 0.6679 0.2517", "O": "0.0048 0.0024 0.1793; 0.1681 0.2461 0.1923; 0.0060 0.1766 0.4435; 0.1766 0.4158 0.4252; 0.0058 0.0065 0.7015; 0.1754 0.2449 0.6929; 0.0004 0.1708 0.9398; 0.1738 0.4138 0.9554; 0.9997 0.4976 0.1869; 0.1693 0.7519 0.1941; 0.0030 0.6617 0.4300; 0.1727 0.9189 0.4418; 0.1714 0.7584 0.6886; 0.0034 0.6710 0.9503; 0.1706 0.9168 0.9430; 0.3345 0.0004 0.1943; 0.4993 0.2511 0.1934; 0.3338 0.1661 0.4454; 0.4963 0.4183 0.4443; 0.3375 0.9996 0.6893; 0.4967 0.2517 0.6946; 0.3372 0.1641 0.9418; 0.4983 0.4157 0.9403; 0.3368 0.5047 0.1940; 0.5015 0.7501 0.1949; 0.3309 0.6684 0.4444; 0.4943 0.9153 0.4417; 0.3390 0.5009 0.6910; 0.4988 0.7464 0.6911; 0.3313 0.6686 0.9407; 0.4961 0.9151 0.9437; 0.6613 0.0024 0.1778; 0.8327 0.2437 0.1940; 0.6595 0.1721 0.4430; 0.8278 0.4109 0.4259; 0.6574 0.0015 0.7034; 0.8267 0.2438 0.6903; 0.6626 0.1692 0.9431; 0.8270 0.4134 0.9558; 0.6639 0.5018 0.1935; 0.8296 0.7467 0.1768; 0.6649 0.6574 0.4430; 0.6602 0.4971 0.6919; 0.8292 0.7528 0.7040; 0.6625 0.6654 0.9415; 0.8326 0.9186 0.9390", "Se": "0.9988 0.4977 0.6879; 0.8343 0.9149 0.4407"}}, "run_times": ["one phase's search with PET-MAD, and its r²SCAN+rVV10 relaxations in our DFT code, 2 runs (96 atoms): 991 to 1,569 s each on 8 vCPUs (Intel Xeon).", "r²SCAN+rVV10 relaxations and responses to fields and strains, for 1 phase, in our DFT code (96 atoms): 9,518 s on 16 vCPUs (Intel Xeon).", "the phases relaxed again in r²SCAN, in our DFT code, with steps from PET-MAD (96 atoms): 86 s on 8 vCPUs (Intel Xeon).", "r²SCAN relaxations and responses to fields and strains, for 1 phase, in our DFT code (96 atoms): 11,284 s on 16 vCPUs (Intel Xeon).", "the phases relaxed again in PBEsol, in our DFT code, with steps from PET-MAD (96 atoms): 37 s on 8 vCPUs (AMD EPYC).", "PBEsol relaxations and responses to fields and strains, for 1 phase, in our DFT code (96 atoms): 6,760 s on 16 vCPUs (Intel Xeon).", "the phases relaxed again in LDA, in our DFT code, with steps from PET-MAD (96 atoms): 61 s on 8 vCPUs (AMD EPYC).", "LDA relaxations and responses to fields and strains, for 1 phase, in our DFT code (96 atoms): 2,874 s on 16 vCPUs (AMD EPYC).", "HSE06 relaxations and responses to fields and strains, for 1 phase, in our DFT code (96 atoms): 242 s on one H100."]}